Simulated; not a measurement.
{"material": "amorphous Sn₄₈Zn₃₇Ge₁₅ oxide", "family": "amorphous oxide semiconductors", "design": {"base": "Sn", "second": "Ge", "second_percent": 15, "third": "Zn", "third_percent": 37, "fourth": null, "fourth_percent": 0}, "nominal_atomic_percent": {"Ge": 5.7, "O": 61.98, "Sn": 18.25, "Zn": 14.07}, "method": "The learned potential PET-MAD-S 1.6 cooled 6 melts of about 100 atoms (starting temperature 3200 to 3900 K) at 70 to 86 K/ps, with its pressure corrected to DFT's, to 45% of their starting temperature, and then to 300 K in a few ps. r²SCAN+rVV10 then relaxed each glass's atoms and volume at 0 K. Springs kept the hot anions from pairing. So fast a quench leaves more disorder than a real glass has, and the composition may really crystallise or unmix. VASP then calculated the cells in r²SCAN+rVV10 at one k-point, without spin. A cell counts as relaxed if no force is over 0.15 eV/Å. A learned potential proposes how the ions follow a strain or a field, and directions in which it slides are pinned. That can leave one cell's modulus a fifth too high. The moduli are Voigt's averages, an upper bound. Neighbours are counted within 1.32 times the cation's usual distance to its three nearest anions, and their means are over the cations. The mean bond length averages each kind of bond's median. The formation energy is from the elements' crystals and molecules, whose runs had their own cutoff and k-meshes, with no correction. The electrons' responses are plain r²SCAN's. ε∞ is from our DFT code, by perturbation theory on a 3×3×3 mesh, with the cells as VASP had relaxed them. The ions' part of κ is VASP's, with Born charges from a finite field at one k-point. The spectrum is VASP's, of independent electrons on a 3×3×3 mesh, with the empty bands raised by HSE06's shift. Tauc's line is fitted where α is 30,000 to 200,000 per cm, and no gap is given where it ends well below the cells' lowest transitions. The index is at 633 nm, from our DFT code's ε∞, with that spectrum's dispersion.", "check_against_measurements": {"summary": "Against measurements on dense films and bulk glasses of oxides and oxynitrides, this method's mean error, and its root-mean-square error in a change, were: density 1% low and 5% (45 cases); Young's modulus 18% low and 21% (29 cases); index 1% high and 3% (34 cases); dielectric constant κ 3% low and 37% (76 cases); Tauc gap 13% low and 23% (31 cases, and 1 with no value). Over amorphous materials of all sorts, they were 1% high and 2% for 50 bond lengths, and 1% high and 13% for 53 coordination numbers. No formation energy or thermal conductivity was compared. Those cases had ε∞ from VASP's finite field at one k-point, so the index and κ with our DFT code's ε∞ haven't been compared with measurements.", "properties": {"density": {"bar": "met", "least_change_taken_as_resolved": "12%"}, "Young's modulus": {"bar": "missed, with an error in a change of 21% (23% among films), against a bar of 11% and 64% for predicting no change", "least_change_taken_as_resolved": "26%"}, "refractive index": {"bar": "missed, with an error in a change of 4.1% among films, against a bar of 3.5% and 19% for predicting no change", "least_change_taken_as_resolved": "7%"}, "dielectric constant κ": {"bar": "missed, with an error in a change of 37% (45% among films), against a bar of 15% and 90% for predicting no change", "least_change_taken_as_resolved": "57%"}, "mean bond length": {"bar": "missed, with an error in a change of 2.7% among films, against a bar of 2% and 22% for predicting no change", "least_change_taken_as_resolved": "4%"}, "mean coordination number": {"bar": "missed, with an error in a change of 13% (15% among films), against a bar of 10% and 69% for predicting no change", "least_change_taken_as_resolved": "17%"}}}, "density_g_per_cm3": {"mean": 6.087, "standard_error": 0.044, "cells": 6}, "youngs_modulus_gpa": {"mean": 111.288, "standard_error": 6.81, "cells": 6}, "refractive_index": {"mean": 2.085, "standard_error": 0.009, "cells": 4}, "static_dielectric_constant": {"mean": 14.867, "standard_error": 0.837, "cells": 4}, "mean_coordination": {"mean": 5.15, "standard_error": 0.027, "cells": 6}, "mean_bond_length_angstrom": {"mean": 2.011, "standard_error": 0.001, "cells": 6}, "formation_energy_ev_per_atom": {"mean": -1.703, "standard_error": 0.005, "cells": 6}, "reuss_lower_bound_on_youngs_modulus_gpa": 98.595, "neighbours": {"Ge": {"O": {"number": 4.382, "median_distance_angstrom": 1.78}}, "O": {"Ge": {"number": 0.403, "median_distance_angstrom": 1.78}, "Sn": {"number": 1.722, "median_distance_angstrom": 2.069}, "Zn": {"number": 1.035, "median_distance_angstrom": 2.007}}, "Sn": {"O": {"number": 5.844, "median_distance_angstrom": 2.069}}, "Zn": {"O": {"number": 4.56, "median_distance_angstrom": 2.007}}}, "notes_on_the_results": {"remarks": ["HSE06's highest filled and lowest empty levels at Γ, which may be a defect's, lie 2.39, 2.40, 2.34, 2.45 eV apart in the cells. It puts the six levels on each side of the gap 1.20 eV further apart, on average, than r²SCAN does.", "No Tauc gap is given, since the fitted line ends below the cells' lowest transitions.", "The cells' own indices are 2.083, 2.062, 2.088, 2.108, and those cells' mean density is 6.099 g/cm³."]}, "run_times": ["r²SCAN response to a field in our DFT code, 4 runs (100 atoms): 27 to 33 s each on one H100."]}